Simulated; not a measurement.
{"what": "the O 1s and Zn 2p XPS lines at a defect", "defect": "interstitial H", "place": "6.9 Å into the amorphous InGaZn₄O₇ from interface 2, amorphous InGaZn₄O₇ over amorphous Al₂O₃", "stack": "amorphous Al₂O₃ on amorphous InGaZn₄O₇", "series": ["XPS lines: interstitial H in a stack of amorphous Al₂O₃ on amorphous InGaZn₄O₇, by its depth at interface 1, amorphous InGaZn₄O₇ under amorphous Al₂O₃"], "model": "The clean cell has 273 atoms and is 11.0 × 11.0 Å in the plane. It repeats 14 Å of amorphous InGaZn₄O₇ and 11 Å of amorphous Al₂O₃, with no vacuum. The periodic stack has 14 Å of amorphous InGaZn₄O₇ and 11 Å of amorphous Al₂O₃, with two abrupt interfaces and no hydrogen. Both glasses were melted and quenched together, with walls to keep their cations from mixing, on the learned potential NEP89, and then annealed on the learned potential PET-MAD, while a restraint kept the layers from polarising along the normal. This one was chosen from 10 that r²SCAN relaxed, by their energies, gaps, built-in fields and odd coordinations. r²SCAN aged it by keeping whichever of 490 local disturbances lowered it, and relaxed its atoms and its period at a fixed area. The disorder of so small a cell leaves a built-in field of about 0.6 V/nm in the amorphous Al₂O₃, in r²SCAN. It is one model of many possible local structures.", "method": "XPS binding energies by ΔSCF in VASP 6.6.1, with plane waves to 420 eV and PAW potentials, in the screened hybrid HSE06, the meta-GGA r²SCAN and the GGA PBEsol, each self-consistent. A binding energy is the total energy with one core electron taken from one atom, less the ground state's, with the atoms held. The valence electrons relax about the hole. The hole is spherical and has no spin, and the other core electrons are frozen, so there are no multiplets, spin–orbit splittings, satellites or widths. The structures were relaxed beforehand in our DFT code's HSE06. The runs have the one k-point (¼, ¼, ¼). The electron leaves the cell, and the hole's periodic images are removed by this study's own solution of Komsa and Pasquarello's model, with the layers' calculated optical permittivities. That leaves a lone hole at its nearest interface, with the thick layer on each side going on for ever, and with any layer of under 8.5 Å between them as it is. No layer has free carriers. The defect has the lowest form that a search found near its site, from starts that were built by rule or proposed by learned potentials. It's named as it was built, and its bonds show what it became. Only a few of the added and near atoms have a hole. Most near ones were picked for a bond to an added atom or for the largest change of their potential in our DFT code, so they aren't typical. Each charge has the spin that a search for lower electronic states found in our DFT code, and keeps it with the hole. Of the charges that stayed at the defect, those given are up to three that HSE06 has lowest as the Fermi level crosses the upper half of the gap of amorphous InGaZn₄O₇, with the one at its top, and the neutral one of a bare O vacancy. None under −4 was tried, and those over +4 only for some impurities and added protons. The defect's own images are removed by that model too, with static permittivities, and its cell is lined up with the clean stack at the far atoms. The PAW files are Al_GW, Ga_d, H, In_d, O and Zn. VASP's warning from BRMIX comes once, as a charged cell's run starts from neutral atoms' densities, and is harmless there. Where mixing didn't settle, a run went on by direct minimisation, and any error from FEXCP is that first try's.", "known_errors": "Against measurements, this study's HSE06 values (r²SCAN's at metals) were off on average by 0.32 eV (28.4%) in 55 shifts of atoms at interfaces or defects (with the right sign in 50 of the 51 of 0.3 eV or more), 0.33 eV (12.1%) in 16 shifts between layers (with the right sign in 16 of the 16 of 0.3 eV or more) and 0.42 eV (42% of a typical shift of 1 eV) in 38 lines counted from another element's or from a metal's Fermi level. Our marks are 25% with nine right signs in ten for each of the first two groups, and 0.5 eV for the third. By those, the first misses. Without GeO₂'s values, whose miss led us to change Ge's PAW file, the first group was 0.29 eV (26.6%) off, and the first misses. 49 more measured values have no calculated one. A measured peak's assignment to a bonding is itself often inferred, and some were measured on another shell, as Ga's and Ge's 3d. Of the shifts in the first two groups, O's 12 were 0.50 eV (32.1%) off. As a test of the frozen core, HSE06's shifts between gas molecules were set against all-electron ΔSCF in PySCF: O 1s was, on average over 15 shifts, 0.02 eV (1%) off; Zn 2p was, on average over 2 shifts, 0.07 eV (5%) too small. In r²SCAN, a cell of twice the area moved six shifts in three clean stacks by up to 0.04 eV (4% of a shift of 1 eV), and a 4 × 4 mesh of k-points by up to 0.01. A shift between two layers includes this model's interface dipole. Its error can only be judged from the band offsets, which have the functional's own error too. Over this study's defects the size checks average 0.02, 0.03 and 0.07 eV at charges 0, ±1 and ±2 (about 9, 3 and 6% of the initial-state changes), though far-reaching forms have none. At ±3 and ±4, where few have one, the correction for the defect's images averages 0.4 eV (25%). No higher charge has one, so those are the least sure. ", "notes": ["With the defect in charge +1, O88 lies 2.2 Å from its own site in the clean stack."], "conventions": "A shift is positive where the binding energy is higher, and counts from a layer's mean line in the clean stack: O 1s and Zn 2p from that of the amorphous InGaZn₄O₇ and O 1s from that of the amorphous Al₂O₃. A mean line is that of the layer's regular inner atoms, with their mean initial state and the mean screening of up to three of them. A shift's initial-state part is that of the core's Kohn–Sham level in the ground state, and its final-state part is the rest, which comes from how the hole is screened. Where both layers have an element, each atom's shift counts from the layer in which it lies. No shift between the two layers is given, since this model's interface dipole is probably far from a real stack's. Each binding energy is calculated as a difference from the same line in a gas, and put on an absolute scale by the measured O 1s at 539.9 eV in H₂O (as given in Huang, J. Chem. Theory Comput., 20, 7990, 2024) and Zn 2p₃/₂ at 1029.1 eV in Zn (as given in J. Chem. Phys., 68, 696, 1978). A shift uses no measured value. The valence edge of amorphous InGaZn₄O₇ is its bulk's, at the layer's middle in the clean stack, in each functional's own bands, and a crystal's includes spin–orbit coupling. Its distance from this cell's last filled level is our DFT code's, with r²SCAN's for PBEsol. A measurement from the Fermi level is higher by that level's height over the edge. An IAO charge is an atom's charge in our DFT code's intrinsic atomic orbitals, in HSE06, without the hole. Atoms keep their numbers in the clean stack. A depth counts from the plane that divides two layers, which an interface's own atoms can lie on either side of. Interface 1 is amorphous InGaZn₄O₇ under amorphous Al₂O₃. Interface 2 is amorphous InGaZn₄O₇ over amorphous Al₂O₃. Added atoms follow the last. A change is an atom's binding energy with the defect, less its own in the clean stack. Places in Å count from the defect's centre, with z across the layers. A size check is what a cell of twice the area, relaxed again, would add to a line's initial-state part, going by the potential at that atom in our DFT code's HSE06. The values don't include it.", "mean_lines_of_the_clean_stack": [{"line": "Zn 2p", "layer": "amorphous InGaZn₄O₇", "inner_atoms": 23, "of_which_a_hole_counts_in_the_mean": 3, "shift_eV": "the zero", "Zn 2p₃/₂ binding energy from the valence edge of amorphous InGaZn₄O₇, eV": {"HSE06": 1019.21, "r²SCAN": 1019.88, "PBEsol": 1019.96}, "standard_deviation_of_their_initial_state_shifts_in_PBEsol_eV": 0.23, "slope_of_the_layer's_initial_state_shifts_along_z_in_PBEsol_eV_per_nm": -0.35, "part of the line that is screening by the other layers, in the continuum model, eV": 0.03}, {"line": "O 1s", "layer": "amorphous InGaZn₄O₇", "inner_atoms": 42, "of_which_a_hole_counts_in_the_mean": 3, "shift_eV": "the zero", "O 1s binding energy from the valence edge of amorphous InGaZn₄O₇, eV": {"HSE06": 527.95, "r²SCAN": 528.76, "PBEsol": 529.07}, "standard_deviation_of_their_initial_state_shifts_in_PBEsol_eV": 0.35, "slope_of_the_layer's_initial_state_shifts_along_z_in_PBEsol_eV_per_nm": -0.35, "part of the line that is screening by the other layers, in the continuum model, eV": 0.03}, {"line": "O 1s", "layer": "amorphous Al₂O₃", "inner_atoms": 34, "of_which_a_hole_counts_in_the_mean": 3, "shift_eV": "the zero", "standard_deviation_of_their_initial_state_shifts_in_PBEsol_eV": 0.35, "slope_of_the_layer's_initial_state_shifts_along_z_in_PBEsol_eV_per_nm": 0.39, "part of the line that is screening by the other layers, in the continuum model, eV": -0.05}], "the_same_atoms_in_the_clean_stack": [{"atom": "O88", "place": "4.8 Å into the amorphous InGaZn₄O₇ from interface 1", "bonds_angstrom": {"Zn64": 1.948, "Zn55": 1.963, "Ga3": 1.969, "Zn41": 2.014}, "iao_charge": -1.2, "O 1s shift, eV": {"HSE06": -0.3, "r²SCAN": -0.27, "PBEsol": -0.21}, "parts_of_PBEsol's_shift_eV": {"initial_state": -0.41, "final_state": 0.2}}, {"atom": "Zn64", "place": "5.3 Å into the amorphous InGaZn₄O₇ from interface 1", "bonds_angstrom": {"O88": 1.948, "O112": 2.011, "O103": 2.069, "O219": 2.166, "O90": 2.211}, "iao_charge": 1.49, "Zn 2p shift, eV": {"HSE06": -0.16, "r²SCAN": -0.13, "PBEsol": -0.12}, "parts_of_PBEsol's_shift_eV": {"initial_state": -0.2, "final_state": 0.08}}], "with_the_defect": [{"charge": "+1", "net_spin_moment_mu_B": 0, "Fermi levels at which our DFT code's HSE06 has it lowest of the charges that stayed at the defect, in eV over the valence edge of amorphous InGaZn₄O₇ where that layer comes nearest, in a gap of 2.47 eV": [0.0, 2.47], "place": "6.9 Å into the amorphous InGaZn₄O₇ from interface 2", "new_bonds_angstrom": {"In18–O88": 2.22, "O88–H274": 0.97}, "broken_bonds_angstrom": {"Ga3–O88": 4.44, "Zn64–O88": 3.23}, "atoms_with_a_hole": [{"atom": "O88", "which": "bonded to the added H", "place": "6.7 Å into the amorphous InGaZn₄O₇ from interface 1", "bonds_angstrom": {"H274": 0.968, "Zn41": 1.986, "Zn55": 2.054, "In18": 2.217}, "iao_charge": -0.97, "O 1s shift, eV": {"HSE06": 1.68, "r²SCAN": 1.66, "PBEsol": 1.48}, "parts_of_PBEsol's_shift_eV": {"initial_state": 0.68, "final_state": 0.8}, "change_eV": {"HSE06": 1.99, "r²SCAN": 1.93, "PBEsol": 1.68}, "parts_of_PBEsol's_change_eV": {"initial_state": 1.1, "final_state": 0.58}, "size_check_eV": 0.06}, {"atom": "Zn64", "which": "2.9 Å from the defect's centre", "place": "5.3 Å into the amorphous InGaZn₄O₇ from interface 1", "bonds_angstrom": {"O112": 1.903, "O219": 2.014, "O90": 2.025, "O103": 2.026}, "iao_charge": 1.47, "Zn 2p shift, eV": {"HSE06": 0.6, "r²SCAN": 0.58, "PBEsol": 0.54}, "parts_of_PBEsol's_shift_eV": {"initial_state": 0.61, "final_state": -0.07}, "change_eV": {"HSE06": 0.76, "r²SCAN": 0.71, "PBEsol": 0.66}, "parts_of_PBEsol's_change_eV": {"initial_state": 0.82, "final_state": -0.16}, "size_check_eV": 0.05}], "near_atoms_angstrom": {"H274": [0.0, 0.0, 0.0], "O88": [0.84, 0.0, 0.48], "O131": [-1.27, 0.5, -1.56], "O98": [-0.82, -2.18, 0.31], "Zn41": [0.92, -1.65, 1.58], "In18": [2.38, 0.38, -1.07], "O90": [-0.24, 2.48, 0.91], "Zn55": [1.48, 1.41, 1.83], "Ga11": [-0.7, 2.48, -0.98], "O112": [-2.4, -0.22, 1.39], "O224": [1.28, -1.07, -2.25], "In13": [-2.44, -1.27, -0.74], "O108": [1.03, 1.95, -1.85], "Zn64": [-1.65, 1.45, 1.92], "Zn42": [0.52, -2.89, -1.01], "In21": [0.04, 0.37, -3.27], "Zn46": [-1.96, -2.03, 1.93]}, "PBEsol's initial-state changes of the near atoms' lines, with no hole, eV": {"O88 1s": 1.1, "O131 1s": 0.22, "O98 1s": 0.21, "Zn41 2p": 0.16, "In18 3d": -0.19, "O90 1s": 0.36, "Zn55 2p": 0.4, "Ga11 2p": 0.21, "O112 1s": 0.62, "O224 1s": 0.05, "In13 3d": 0.29, "O108 1s": 0.22, "Zn64 2p": 0.82, "Zn42 2p": 0.12, "In21 3d": 0.18, "Zn46 2p": 0.22}}], "agreement_of_the_functionals_on_the_changes": {"margin": 0.1, "all methods": {"on_each_atom's_sign": {"agree": 2, "disagree": 0}, "on_each_pair's_order": {"agree": 1, "disagree": 0}}, "r²SCAN against HSE06": {"on_each_atom's_sign": {"agree": 2, "disagree": 0}, "on_each_pair's_order": {"agree": 1, "disagree": 0}, "mean_difference": -0.055, "mean_absolute_difference_as_percent_of_the_mean_size": 4.0, "mean_absolute_difference_in_changes_between_atoms_as_percent_of_their_mean_size": 0.8}, "PBEsol against HSE06": {"on_each_atom's_sign": {"agree": 2, "disagree": 0}, "on_each_pair's_order": {"agree": 1, "disagree": 0}, "mean_difference": -0.205, "mean_absolute_difference_as_percent_of_the_mean_size": 14.9, "mean_absolute_difference_in_changes_between_atoms_as_percent_of_their_mean_size": 17.1}}, "median minutes for one hole on 32 CPUs, with each functional starting from the last one's orbitals": {"PBEsol": 6.3, "r²SCAN": 5.8, "HSE06": 55.6}, "run_times": ["single points of the ground state in VASP, in PBEsol, then r²SCAN, then HSE06, 2 runs (273 to 274 atoms): 4,164 to 5,150 s each on 32 vCPUs (AMD EPYC, Intel Xeon).", "single points with a core hole in VASP, in PBEsol, then r²SCAN, then HSE06, 13 runs (273 to 274 atoms): 3,065 to 10,407 s each on 32 vCPUs (AMD EPYC, Intel Xeon)."]}